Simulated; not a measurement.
{"property": "how strain changes a hop's barrier", "host": "zircon-type HfSiO4", "formula": "HfSiO4", "defect": "an interstitial Co", "symbol": "Co_i", "method": "Plane-wave PAW DFT, in a supercell of 180 sites with one k-point away from Γ, Gaussian smearing of 0.01 eV and no symmetry, at 0 K and without vibrations, dispersion or spin–orbit coupling. The starts are the lowest form and the highest saddle of the lowest path for long-range travel that a search with elastic bands had found in r²SCAN, without strain and with an older build. r²SCAN relaxed the atoms to 0.005 eV/Å without strain, and to 0.01 at each strain of the series. The saddle, to twice those forces, came from a minimum-mode search that tested its curvature and order once but not its ends, and was mostly followed by relaxations across that mode and our own Newton steps along it. HSE06, PBEsol and DD-r²SCAN each moved the atoms again, without strain. Each method has its own lattice and elastic constants, and its cutoff's middle is 570 eV in r²SCAN, 510 eV in HSE06, 510 eV in PBEsol and 570 eV in DD-r²SCAN. DD-r²SCAN is a dielectric-dependent global hybrid on r²SCAN, whose 26.9% of exact exchange is the inverse of r²SCAN's optical permittivity. Each relaxed cell was searched for lower electronic states, with an open shell's net spin held. A strained one starts from the unstrained structure and magnetic order, so another form may come lower under strain. Dipoles come from the stress less the perfect supercell's, averaged over the defect's own symmetry.", "known_error": "This kind missed its check against measurements. The main methods missed five measured migration volumes, all small, by 93% of their mean size on average. Only one was in a host with a gap, germanium, where r²SCAN has the right sign but over twice the size. No saddle's anisotropy was checked. A migration volume can depend on the supercell's size, mostly in oxides and Ge. In r²SCAN a larger supercell changed 13 of 77 migration volumes by over 10% and 0.5 Å³, with a median of 19% among those. Ten of them were among the 32 in oxides, and two among the five in Ge.", "definitions": "Strain and stress are positive in tension. The conventional cell's a lies along x and its b in the plane of x and y, and tensors are listed as xx, yy, zz, yz, xz and xy. The elastic dipole is minus the formation energy's slope in the strain, with the atoms' chemical potentials fixed. The relaxation volume is that energy's slope in the pressure, where 1 Å³ is 6.24 meV/GPa. It's the crystal's change of volume at a fixed number of sites. An atom's listed neighbours are only its nearest, and may leave out bonds that are over about a tenth longer. The barrier is the saddle's energy over the lowest form's, which needn't lie beside it, and leaves out the defect's formation. The migration dipole is the saddle's less the mean over the lowest form's orientations, and a positive migration volume means that pressure raises the barrier. Under biaxial strain the crystal is a film on the named plane with a free face, and under uniaxial stress a bar along the named direction with free sides, both by linear elasticity. Slopes are for the printed orientation under each equivalent plane or direction. The series takes at each sign the one that lowers the energy most, as if the defect could turn, and does so for the form and the saddle separately, so it gives the easiest copy of this hop, which needn't be enough for long-range travel. The barrier's slopes hold only while a strain splits the lowest form's orientations by less than kT.", "notes": ["Another saddle on the path lay within 0.15 eV of this one, and could become the highest under strain.", "This charge needn't be the stable one at a given Fermi level.", "Without strain, one such path runs only along one line, or any equivalent one, and the search found none as low that spreads further.", "All the methods share a supercell and k-point that needn't have the host's symmetry. Where an unpaired electron has nearly equal orbitals to choose from, that can pick one or turn the dipole.", "PBEsol has no value for the saddle, since an atom moved 0.44 Å from r²SCAN's structure."], "host_crystal": {"space_group": "I4_1/amd", "a_b_c_Å": {"r²SCAN": [6.581, 6.581, 5.971], "HSE06": [6.591, 6.591, 5.958], "PBEsol": [6.582, 6.582, 5.965], "DD-r²SCAN": [6.552, 6.552, 5.937]}, "volume_per_atom_Å3": {"r²SCAN": 10.78, "HSE06": 10.78, "PBEsol": 10.77, "DD-r²SCAN": 10.62}, "bulk_modulus_GPa": {"r²SCAN": 235, "HSE06": 231, "PBEsol": 226, "DD-r²SCAN": 248}, "elastic_constants_in_r²SCAN_GPa": {"C11": 448, "C12": 69, "C13": 156, "C33": 501, "C44": 117, "C66": 53}, "band_gap_eV": {"r²SCAN": 5.99, "HSE06": 7.24, "PBEsol": 5.37, "DD-r²SCAN": 8.67}, "gap_under_pressure_meV_per_GPa": {"r²SCAN": 24.8, "HSE06": 24.6, "PBEsol": 22.8, "DD-r²SCAN": 24.3}}, "lowest_form": {"charge": 0, "net_spin_μB": 1, "structure_in_r²SCAN": {"point_group_within_0.04_Å": "1", "in_words": "One Co lies between the sites, with 2 O at 1.90 to 1.99 Å, 2 O at 2.17 to 2.19 Å, 1 Si at 2.21 Å, 1 Hf at 2.49 Å and 1 Si at 2.53 Å. The host's other largest moves are O by 0.40 Å and O by 0.32 Å. The largest moments, in μB, are 1.15 on Co.", "nearest_atoms_Å": ["Co 0.00 0.00 0.00", "O 1.86 -0.30 0.28", "O -1.90 -0.33 -0.47", "O -0.61 1.82 1.02", "O 0.24 1.74 -1.30", "Si 1.35 -1.50 -0.90", "Hf 1.56 1.82 0.66", "Si -1.87 -1.59 0.60", "O 0.25 -1.80 -2.14"]}, "Bader_charges_and_volumes_in_r²SCAN": "Co +0.27 e and 11.1 Å³; the perfect host's Hf +2.81 e and 9.4 Å³; the perfect host's O -1.53 e and 13.1 Å³; the perfect host's Si +3.32 e and 2.8 Å³", "elastic_dipole_eV": {"r²SCAN": [9.9, 10.1, 11.0, 3.7, 3.7, 0.6], "HSE06": [9.4, 9.7, 10.8, 3.6, 3.8, 0.8], "PBEsol": [8.3, 8.9, 10.0, 3.7, 3.2, 0.8], "DD-r²SCAN": [10.6, 10.4, 11.4, 3.9, 4.0, 0.7]}, "relaxation_volume_Å3": {"r²SCAN": 7.0, "HSE06": 6.8, "PBEsol": 6.3, "DD-r²SCAN": 6.9}}, "saddle": {"charge": 0, "net_spin_μB": 1, "structure_in_r²SCAN": {"point_group_within_0.04_Å": "1", "in_words": "One Co lies between the sites, with 4 O at 1.89 to 2.14 Å, 2 Si at 2.43 to 2.46 Å and 2 Hf at 2.52 to 2.53 Å. The host's other largest moves are O by 0.44 Å. The largest moments, in μB, are 1.16 on Co.", "nearest_atoms_Å": ["Co 0.00 0.00 0.00", "O 0.00 -1.79 -0.60", "O 1.52 0.77 1.10", "O 0.17 1.86 -1.03", "O -1.99 0.67 0.41", "Si 1.33 -1.39 -1.49", "Si 1.46 1.98 -0.01", "Hf 1.42 -1.43 1.50", "Hf -2.03 -1.50 -0.04"]}, "Bader_charges_and_volumes_in_r²SCAN": "Co +0.40 e and 10.7 Å³", "elastic_dipole_eV": {"r²SCAN": [13.6, 10.9, 8.9, 0.4, 1.4, 2.3], "HSE06": [11.2, 10.7, 8.5, 0.1, 0.5, 2.0], "DD-r²SCAN": [15.1, 10.6, 8.5, 0.5, 2.2, 2.8]}, "relaxation_volume_Å3": {"r²SCAN": 7.8, "HSE06": 7.2, "DD-r²SCAN": 7.6}}, "hop": {"largest_moves_between_its_ends": "Co by (0.3, -0.3, -1.2) Å", "barrier_eV": {"r²SCAN": 0.53, "HSE06": 0.52, "DD-r²SCAN": 0.64}, "migration_dipole_eV": {"r²SCAN": [3.6, 0.9, -2.1, 0.4, 1.4, 2.3], "HSE06": [1.6, 1.2, -2.3, 0.1, 0.5, 2.0], "DD-r²SCAN": [4.5, 0.0, -2.9, 0.5, 2.2, 2.8]}, "migration_volume_Å3": {"r²SCAN": 0.8, "HSE06": 0.4, "DD-r²SCAN": 0.7}, "slopes_of_the_barrier": {"meV_per_%_of_biaxial_strain": {"(0 0 1)": {"r²SCAN": -58, "HSE06": -42, "DD-r²SCAN": -63}}, "meV_per_%_of_strain_under_uniaxial_stress": {"[1 0 0]": {"r²SCAN": -42, "HSE06": -23, "DD-r²SCAN": -54}, "[0 1 0]": {"r²SCAN": -13, "HSE06": -18, "DD-r²SCAN": -6}}}, "classical_rates_with_an_assumed_prefactor_of_1e13_per_s": {"at_400_°C": {"log10_of_hops_per_s": {"r²SCAN": 9.1, "HSE06": 9.1, "DD-r²SCAN": 8.2}, "factor_at_1_GPa_of_pressure": {"r²SCAN": 0.91, "HSE06": 0.96, "DD-r²SCAN": 0.93}, "range_of_the_methods_in_decades": 0.9}}}, "agreement_of_the_methods": "Each of the defect's volumes and slopes has 3 to 4 methods. Of the 6 that aren't close to zero, they agree on every sign, and their range is a median 41% of the largest size.", "series_in_r²SCAN": {"hydrostatic_pressure": {"volume_change_%": [-1.5, 0.0, 1.5], "pressure_GPa": [3.67, 0.0, -3.39], "lowest_form": {"change_in_formation_energy_meV": [155, 0, -152], "mean_distance_from_Co_to_its_2_nearest_O_Å": [1.942, 1.944, 1.947]}, "saddle": {"change_in_formation_energy_meV": [173, 0, -171], "mean_distance_from_Co_to_its_2_nearest_O_Å": [1.961, 1.96, 1.959]}, "barrier_eV": [0.544, 0.526, 0.507]}, "biaxial_strain_on_(0 0 1)": {"strain_%": [-2.0, -1.0, 0.0, 1.0, 2.0], "stress_GPa": [-9.27, -4.41, 0.0, 3.98, 7.53], "volume_change_per_unit_strain": 1.38, "lowest_form": {"change_in_formation_energy_meV": [275, 135, 0, -128, -250], "mean_distance_from_Co_to_its_2_nearest_O_Å": [1.933, 1.939, 1.944, 1.951, 1.958]}, "saddle": {"change_in_formation_energy_meV": [384, 191, 0, -187, -368], "mean_distance_from_Co_to_its_2_nearest_O_Å": [1.962, 1.959, 1.96, 1.962, 1.965]}, "barrier_eV": [0.635, 0.582, 0.526, 0.467, 0.407]}, "uniaxial_stress_along_[1 0 0]_unless_another_is_named": {"strain_%": [-1.0, 0.0, 1.0], "stress_GPa": [-4.13, 0.0, 3.83], "volume_change_per_unit_strain": 0.65, "lowest_form": {"direction": ["[1 0 0]", null, "[0 1 0]"], "change_in_formation_energy_meV": [61, 0, -64], "mean_distance_from_Co_to_its_2_nearest_O_Å": [1.936, 1.944, 1.942]}, "saddle": {"direction": ["[0 1 0]", null, "[1 0 0]"], "change_in_formation_energy_meV": [70, 0, -105], "mean_distance_from_Co_to_its_2_nearest_O_Å": [1.953, 1.96, 1.954]}, "barrier_eV": [0.534, 0.526, 0.484]}}, "run_times": ["r²SCAN relaxation and search for lower states of the perfect supercell, in the DFT code (180 atoms): 201 s on 16 vCPUs (AMD EPYC).", "r²SCAN relaxation and search for lower states, in the DFT code (181 atoms): 509 s on 16 vCPUs (AMD EPYC 9755).", "r²SCAN relaxations and searches for lower states under strain of the perfect supercell, in the DFT code, 4 runs (180 atoms): 239 to 641 s each on 16 vCPUs (AMD EPYC).", "r²SCAN relaxations and searches for lower states under strain, in the DFT code (181 atoms): 2,807 s on 16 vCPUs (Intel Xeon 6975P-C).", "r²SCAN saddle search and search for lower states, in the DFT code (181 atoms): 3,557 s on 16 vCPUs (AMD EPYC 9755).", "r²SCAN saddle searches and searches for lower states under strain, in the DFT code (181 atoms): 5,717 s on 16 vCPUs (Intel Xeon 6975P-C).", "HSE06 relaxation and search for lower states of the perfect supercell, in the DFT code (180 atoms): 38 s on one H200.", "HSE06 relaxation and search for lower states, in the DFT code (181 atoms): 48 s on one H100.", "HSE06 saddle search and search for lower states, in the DFT code (181 atoms): 354 s on one H100.", "PBEsol relaxation and search for lower states of the perfect supercell, in the DFT code (180 atoms): 111 s on 8 vCPUs (AMD EPYC).", "PBEsol relaxation and search for lower states, in the DFT code (181 atoms): 472 s on 8 vCPUs (AMD EPYC 9755).", "PBEsol saddle search and search for lower states, in the DFT code (181 atoms): 3,911 s on 8 vCPUs (AMD EPYC 9755).", "DD-r²SCAN relaxation and search for lower states of the perfect supercell, in the DFT code (180 atoms): 55 s on one H200.", "DD-r²SCAN relaxation and search for lower states, in the DFT code (181 atoms): 100 s on one H100.", "DD-r²SCAN saddle search and search for lower states, in the DFT code (181 atoms): 1,119 s on one H100."]}